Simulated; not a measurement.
{"formula": "TlNiCoCl6", "space_group": "P312", "property": "refractive index and optical absorption", "method": {"name": "r²SCAN+U+rVV10 by independent particles, moved to HSE06's gap, without excitons, local fields, phonons or spin–orbit coupling", "program": "dft", "known_error": "We have no test on magnets, and in our tests on 54 other crystals with direct gaps over 1.2 eV, it missed the refractive index measured below the gap by 3% on average."}, "notes": ["In a magnet one shift for all transitions is crude, and those within an ion's own shell, which colour many such crystals, are missing. Its magnetic order, with its orbitals, has less symmetry than the given structure, and so adds to any difference between polarisations. Domains, or warmth, would average that part out. If p, d or f levels of Tl form a band edge, spin–orbit coupling mixes them, which can brighten a weak or forbidden transition, though not one that parity forbids, and can shrink the spread between polarisations.", "Spin–orbit coupling, which is left out, narrows the band gap by an estimated 0.05 eV, and may move the onsets by as much.", "The onsets share the error of HSE06's gap. In our tests on 44 magnetic insulators of 3d metals, HSE06 missed the measured gap, mostly an edge of absorption, by 0.7 eV on average, and was usually too wide.", "Coordinates of k are in the reciprocal axes of the conventional cell.", "The remaining notes are on the crystal's structure and ground state.", "In our tests on five chlorides and bromides, the gap in r²SCAN with a U was up to 1.5 eV too narrow.", "r²SCAN+U+rVV10 can choose the wrong magnetic order, or give one to a crystal that really has none."], "caution": "Some of these results are doubtful; see the notes after them.", "structure": {"cell": {"a": 6.048, "c": 7.046}, "sites": [["Tl", "1a", 0, 0, 0], ["Ni", "1d", "1/3", "2/3", 0.5], ["Co", "1f", "2/3", "1/3", 0.5], ["Cl", "6l", 0.3722, 0.015, 0.6866]], "relaxed_in": "r²SCAN+U+rVV10 (U = 2.4 eV on Ni and 2.3 eV on Co)", "starting_structure": "a calculated one from the Alexandria database"}, "values": {"refractive_index_at_long_wavelengths": 2.04, "electronic_permittivity": 4.17, "refractive_index_at_589_nm": 2.18, "refractive_index_at_589_nm_by_polarisation": {"across c": 2.16, "along c": 2.21}, "birefringence_at_long_wavelengths": 0.025, "birefringence_at_589_nm": 0.046, "abbe_number": null, "onset_of_direct_absorption_at_1_per_μm_eV": 2.74, "onset_above_band_gap_eV": 0.25, "onset_of_direct_absorption_at_10_per_μm_eV": 3.0, "direct_absorption_at_589_nm_per_μm": 0, "efficiency_of_an_ideal_solar_cell_0.5_μm_thick_by_direct_absorption_percent": 8.1}, "ground_state": {"method": "r²SCAN+U+rVV10", "program": "dft", "energy_above_hull_meV_per_atom": 137, "magnetic_order": "ferromagnetic", "kind_of_order_is_decided_in_this_method": false}, "notes_on_the_results": {"notes": ["Every transition is moved up by 0.89 eV, which makes the least direct gap 2.57 eV, as in HSE06. The band gap in HSE06 is 2.49 eV, and without phonons nothing is absorbed between the two.", "The transition across r²SCAN+U+rVV10's least direct gap, at a point near k = (0.67, −0.33, 0.24), is weak: its Kane energy 2|p|²/m is 0.03 eV, as a mean over polarisations (0.04 across c and 0.00 along c). No transition at that point up to 3.0 eV higher has a mean Kane energy of 1 eV.", "Some polarisation reaches 1 per μm at 2.70 eV, and at 2.81 eV all of them do, a spread of 0.11 eV. By axis, it is first reached at 2.81 eV across c and 2.70 eV along c.", "Up to 10 eV, the mean ε₂, smoothed by 0.1 eV, has peaks of 3.2 at 3.5 eV, 3.3 at 4.6 eV, 3.6 at 6.7 eV and 3.6 at 7.9 eV.", "The mean index rises by 0.1692 from 656 to 486 nm, for an Abbe number of 7.0, which doesn't count, since the crystal absorbs at or near those wavelengths.", "Sunlight (AM1.5G) offers 6.3 mA/cm² above the band gap of 2.49 eV, of which a film 500 nm thick on a mirror, with no reflection at its front, absorbs 4.0 by direct transitions. With only the radiative loss of a perfect absorber with that gap, a film's efficiency would be 8.1%.", "If this gap lies between the filled and the empty d levels of Co, HSE06 may overstate it, since in pyrite it sets such levels over 1 eV farther apart than GW does (Zhang and Jiang, 2021, Front. Chem. 9, 747972). The onsets would then be too high, and the index too low.", "The remaining notes are on the crystal's structure and ground state.", "The magnetic order is undecided, since the lowest states are too close to rank with confidence."]}, "run_times": {"this_property": ["HSE06 single point with band energies (9 atoms, 36 k-points, bands at 6 k-points, spin-polarised): 64 s on 16 vCPUs (AMD EPYC).", "r²SCAN+U+rVV10 single point with independent-particle optics (9 atoms, 192 k-points, 98 bands, k·p interpolation between the k-points, spin-polarised): 55 s on 16 vCPUs (Intel Xeon).", "r²SCAN+U+rVV10 single point with independent-particle optics (9 atoms, 192 k-points, 1 k-point for the optics, 27 empty bands, spin-polarised): 70 s on 16 vCPUs (Intel Xeon).", "Together these used 50 vCPU-minutes."]}}